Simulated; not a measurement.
{"formula": "Ca4Pu3TiN8", "space_group": "R-3m", "property": "band gap", "method": {"name": "HSE06, without phonons or spin–orbit coupling", "program": "dft", "known_error": "We have no test on such magnets, and in our tests on four magnetic dioxides of actinides HSE06 missed the measured gap by 0.3 eV on average."}, "notes": ["Whether the gap is direct is left open, since the calculated cell is nearly 4 copies of a smaller one, whose bands it folds together.", "HSE06 with spin–orbit coupling isn't set up here for magnets.", "Spin–orbit coupling, which is left out, splits a partly filled f shell, and may change this gap markedly.", "The remaining notes are on the crystal's structure and ground state.", "A partly filled 5f shell has several states in r²SCAN, and a calculation can end in one that is up to 0.1 eV per atom above the lowest, with another gap and another ranking of the magnetic orders. In our tests, r²SCAN's volumes for metals with moments on plutonium ran from 6% too small to 10% too large.", "The ground state's moments on plutonium are the spins alone, without the orbital moments that spin–orbit coupling brings. The real moments on plutonium, and their order, may be quite different, and in many such metals they vanish.", "DFT can miss strong correlation in the 5f bands of plutonium, so the real states at the Fermi level may be quite different.", "r²SCAN can give a metal moments that are too large, or that the real one lacks, and can choose the wrong order."], "caution": "The crystal's structure or ground state is in some doubt; see the notes after the results.", "structure": {"cell": {"a": 6.822, "c": 16.872}, "sites": [["Ca", "3a", 0, 0, 0], ["Ca", "9e", 0.5, 0, 0], ["Pu", "9d", 0.5, 0, 0.5], ["Ti", "3b", 0, 0, 0.5], ["N", "6c", 0, 0, 0.2415], ["N", "18h", 0.159, 0.841, 0.5709]], "relaxed_in": "r²SCAN", "starting_structure": "a calculated one from the Alexandria database"}, "values": {"band_gap_eV": 0.65, "gap_type": null, "least_direct_gap_eV": null, "band_gap_with_spin_orbit_eV": null}, "ground_state": {"method": "r²SCAN", "program": "dft", "energy_above_hull_meV_per_atom": 49, "band_gap_eV": 0.0, "band_gap_with_spin_orbit_eV": 0.0, "magnetic_order": "ferromagnetic", "kind_of_order_is_decided_in_this_method": false}, "notes_on_the_results": {"notes": ["The structure was relaxed as a metal's, since r²SCAN leaves it no gap.", "The remaining notes are on the crystal's structure and ground state.", "The magnetic order is undecided, since the lowest states are too close to rank with confidence.", "The ground state's bands, in r²SCAN, touch or overlap only slightly, and that functional can close a real gap.", "Spin–orbit coupling takes the ground state's density of states at the Fermi level from 0.08 to 0.41 per eV per atom."]}, "run_times": {"this_property": ["HSE06 single point with band energies, 3 runs (16 atoms, 4×4×4 k-mesh, spin-polarised): from 3.7 min to 9.3 min (both of those: bands at 6 k-points) on 16 vCPUs, summing to 21 min.", "PBEsol+U single point, 2 runs (16 atoms, 16 k-points, spin-polarised): 11 to 15 s each on 4 vCPUs (Intel Xeon).", "PBEsol+U search for the lowest filling of the orbitals (16 atoms, 16 k-points, spin-polarised, light settings): 62 s on 4 vCPUs (Intel Xeon).", "Together these used 5.7 vCPU-hours."]}}